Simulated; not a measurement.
{"formula": "Sc4Ti2Ga3N3", "space_group": "C2/c", "property": "plasma frequency and Fermi velocity", "method": {"name": "r²SCAN", "program": "The DFT code and BoltzTraP2 26.3.1", "known_error": "In our tests on 28 metals, its plasma frequencies missed the measured ones by 13% in the median and were mostly too high, most of all in the magnets Fe and FeSn, at 1.7 and 2.6 times the measured."}, "notes": ["BoltzTraP2 interpolated the bands from 1214 irreducible k-points. The sums over the Fermi surface are at 300 K, without spin–orbit coupling. The plasma frequency is Drude's, unscreened. All electrons are taken to have one mean free path λ, which isn't calculated. Correlations that make electrons heavier are left out."], "values": {"plasma_frequency_eV": 3.26, "rms_fermi_velocity_1e5_m_per_s": 3.49, "resistivity_times_mean_free_path_1e-16_ohm_m2": 18.2, "lowest_plasma_frequency_eV": 1.32, "highest_plasma_frequency_eV": 3.9, "resistivity_times_mean_free_path_along_best_axis_1e-16_ohm_m2": 12.9, "resistivity_times_mean_free_path_along_worst_axis_1e-16_ohm_m2": 79.2}, "structure": {"cell": {"a": 9.481, "b": 5.481, "c": 13.915, "beta": 103.24}, "sites": [["Sc", "8f", 0.1142, 0.0797, 0.0923], ["Sc", "8f", 0.2172, 0.0856, 0.4078], ["Ti", "8f", 0.0589, 0.4147, 0.9223], ["Ga", "4e", 0, 0.867, 0.25], ["Ga", "8f", 0.1419, 0.4413, 0.2492], ["N", "4c", 0.25, 0.25, 0], ["N", "8f", 0.081, 0.2572, 0.5]], "relaxed_in": "r²SCAN", "starting_structure": "a calculated one from the Open Quantum Materials Database"}, "ground_state": {"method": "r²SCAN", "program": "dft", "energy_above_hull_meV_per_atom": 46, "magnetic_order": "none"}, "notes_on_the_results": {"notes": ["The plasma frequency is 3.90 eV along a, 3.87 along b and 1.32 normal to the ab plane, with a root mean square of 3.26. On their own k-mesh, these sums have 0.49 states per eV and atom at the Fermi level.", "The resistivity times λ is 12.9 × 10⁻¹⁶ Ω m² along a, 13.3 along b and 79.2 normal to the ab plane, with a harmonic mean of 18.2."]}, "run_times": {"this_property": ["r²SCAN single point with band energies, 7 runs (24 atoms, 147 k-points): from 15 s (bands at 70 k-points) to 1.8 min (bands at 320 k-points) on 16 vCPUs, summing to 9.3 min.", "BoltzTraP2, band interpolation and Boltzmann transport, 4 runs (24 atoms, 8 bands): from 2 s (70 irreducible k-points) to 8 s (1,214 irreducible k-points) on 4 vCPUs (AMD EPYC), summing to 16 s.", "Together these used 2.5 vCPU-hours."]}}